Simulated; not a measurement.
{"formula": "Ca9In4N", "space_group": "I4/m", "property": "Bader charges", "method": {"name": "r²SCAN, with Bader's analysis of the density", "program": "our DFT code", "known_error": "In our tests on over 100 crystals, our DFT code's and VASP's mean charges of an element differed by 0.01 e in the median, and by about 0.3 e at most, in perchlorates, where our DFT code's match a calculation with all the electrons."}, "notes": ["Sites are numbered by element in the order of the structure's list, and are given only where an element's atoms differ by 0.05 e or more.", "A Bader charge is not an oxidation state: in a salt it's usually smaller, and in an alloy it also counts how the atoms share the space.", "Our own script averages the atoms' charges, and gives any maximum of the density on a bond between two like atoms of a non-metal or metalloid to those atoms.", "Electrons between the atoms, as in an electride, count as an atom's unless the density has a maximum there."], "values": {"mean_charges_e": {"Ca": 1.28, "In": -2.36, "N": -2.06}, "charges_of_unlike_sites_e": {"Ca1": 1.36, "Ca2": 1.24, "Ca3": 1.3}, "mean_basin_volumes_Å3": {"Ca": 17.3, "In": 59.8, "N": 20.7}}, "structure": {"cell": {"a": 12.57, "c": 5.266}, "sites": [["Ca", "2a", 0, 0, 0], ["Ca", "8h", 0.1054, 0.3673, 0], ["Ca", "8h", 0.3319, 0.5824, 0], ["In", "8h", 0.1221, 0.758, 0], ["N", "2b", 0, 0, 0.5]], "relaxed_in": "r²SCAN", "starting_structure": "a calculated one, made by putting other elements into a structure from the Materials Project or the Crystallography Open Database and relaxing it with the learned potential PET-OMat"}, "ground_state": {"method": "r²SCAN", "program": "our DFT code", "energy_above_hull_meV_per_atom": 44, "magnetic_order": "none"}, "run_times": {"this_property": ["Our DFT code, r²SCAN single point with Bader charges (14 atoms, 320 k-points): 17 s on 16 vCPUs (AMD EPYC)."]}}